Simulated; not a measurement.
{"formula": "YbBiCl6", "space_group": "C2", "property": "orbital make-up of the electronic states", "method": {"name": "r²SCAN+rVV10, with Löwdin's projections of the states", "program": "our DFT code", "known_error": "In our tests on 61 crystals, our DFT code and VASP agreed within 0.05 eV on a centre and 1 point on a share nine times in ten, but another choice of orbitals often changes a share by 10 to 60% of itself, and typically moves a centre by 0.1 eV, or by 0.3 for an early metal's d and 0.7 for a metal's p."}, "notes": ["Our DFT code projects the states on free atoms' orbitals, made orthogonal by Löwdin's method, and our own script averages over energy, so counts and shares are approximate.", "A shell's centre is the mean energy of the middle 80% of its filled states, over all its element's atoms, and its marks are the means around their 10% and 90% points. Its count includes its share of the bonds, so a formally empty shell has one too.", "Energies are from the valence-band top, and states are counted down to −12 eV, or −17 for Yb 5d, Bi 6s, Bi 6p and Cl 3p. A shell may have gaps between its marks, so its centre is a mean and needn't be a level. Weight in a distant band can pull a mark far out, and the centre too.", "The shares of the highest filled and the lowest empty state are means over any states that are degenerate with them. Those within 0.3 eV can differ, since a flatter band nearby can outweigh that state.", "The rest of the states lies in shells that aren't named, such as most elements' outer s, or in no orbital, as between the atoms. Most metals' empty p shells aren't projected on, so their neighbours' counts and shares take in part of that weight.", "The d shell of Yb is wide enough to take in part of the neighbours' states, so its weight in the filled states can be too high.", "These states are calculated without spin–orbit coupling, which would split Bi 6p and Yb 4f.", "The remaining notes are on the crystal's structure and ground state.", "r²SCAN binds trivalent Yb too weakly, by about 0.6 eV for each Yb atom beyond its usual error, and divalent YbCl₂ by 0.4, in our tests against measurement. It also puts Yb's filled 4f levels too high, which narrows the gap of a compound of divalent Yb or closes it.", "Beside the open 4f shell of trivalent Ce, Eu or Yb, the gap in r²SCAN+rVV10 usually opens at the 4f levels, and was 4 to 8 times too narrow in our tests on five oxides.", "r²SCAN+rVV10 can choose the wrong magnetic order, or give one to a crystal that really has none."], "values": {"filled_shells": {"Yb 5d": {"electrons_per_atom": 1.9, "centre_eV": null, "lower_mark_eV": null, "upper_mark_eV": -1.2}, "Yb 4f": {"electrons_per_atom": 13.1, "centre_eV": -1.85, "lower_mark_eV": -2.7, "upper_mark_eV": -0.9}, "Bi 6s": {"electrons_per_atom": 2.0, "centre_eV": -8.46, "lower_mark_eV": -12.4, "upper_mark_eV": -0.4}, "Bi 6p": {"electrons_per_atom": 1.8, "centre_eV": null, "lower_mark_eV": null, "upper_mark_eV": -2.6}, "Cl 3p": {"electrons_per_atom": 5.4, "centre_eV": -1.69, "lower_mark_eV": -3.2, "upper_mark_eV": -0.6}}, "shares_within_0.3_eV_of_the_valence_band_top_percent": {"Cl 3p": 80, "Bi 6s": 14, "Yb 4f": 2, "Yb 5d": 2, "the rest": 1}, "shares_within_0.3_eV_of_the_conduction_band_bottom_percent": {"Yb 4f": 85, "Cl 3p": 14}, "shares_of_the_highest_filled_state_percent": {"Cl 3p": 81, "Bi 6s": 15, "Yb 5d": 2, "Yb 4f": 1, "the rest": 1}, "shares_of_the_lowest_empty_state_percent": {"Yb 4f": 87, "Cl 3p": 13}}, "structure": {"cell": {"a": 6.807, "b": 11.877, "c": 6.325, "beta": 111.14}, "sites": [["Yb", "2a", 0, 0, 0], ["Bi", "2a", 0, 0.6685, 0], ["Cl", "4c", 0.226, 0.8402, 0.2565], ["Cl", "4c", 0.2336, 0.007, 0.7524], ["Cl", "4c", 0.2529, 0.656, 0.7522]], "relaxed_in": "r²SCAN+rVV10", "starting_structure": "a guess, made by putting other elements into another crystal's structure, and relaxing or resizing it with learned potentials"}, "ground_state": {"method": "r²SCAN+rVV10", "program": "our DFT code", "energy_above_hull_meV_per_atom": 14, "magnetic_order": "antiferromagnetic"}, "notes_on_the_results": {"notes": ["Part of Yb 5d lies far down, among the s bands, which pull its lower mark down to −14.1 eV, and can pull its centre too, which comes out at −5.52 eV, so neither is given as a value.", "Part of Bi 6p lies far down, among the s bands, which pull its lower mark down to −14.0 eV, and can pull its centre too, which comes out at −4.44 eV, so neither is given as a value."]}, "run_times": {"this_property": ["Our DFT code, r²SCAN+rVV10 single point with density of states (16 atoms, 60 k-points, 432-point k-mesh for the density of states, spin-polarised): 5.5 min on 16 vCPUs (Intel Xeon)."]}}